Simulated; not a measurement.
{"formula": "BaCuTiSe3", "space_group": "Cmcm", "property": "magnetic ground state among collinear orders", "method": {"name": "r²SCAN", "program": "dft", "known_error": "On insulators without a U in our tests, it told rightly whether a magnet has a net moment or is an antiferromagnet in 124 of 135, missed measured ordered moments by 0.4 μB on average, and gave an order to 9 of 22 that really have none. Its competing phases and elements may have used any of our builds. Put on one zero, their energies agreed within 0.13 meV per atom in nine of ten, but about one magnetic run in fifty ended in another state."}, "notes": ["The moments are spins alone, and a site's is that within a sphere whose radius is about 0.4 of its atom's shortest bond."], "caution": "Some of these results are doubtful; see the notes after them.", "values": {"magnetic_order": "ferromagnetic", "kind_of_order_is_decided_in_this_method": false, "net_moment_μB_per_formula_unit": 1.0, "magnetisation_T": 0.083, "site_moments_μB": {"Ti": 0.9}, "list_of_orders": [{"order": "spins opposed in none of the Ti–Ti pairs at 4.04 Å, none at 4.99 Å and all at 7.20 Å", "energy_meV_per_magnetic_atom": -0.1}, {"order": "parallel spins", "energy_meV_per_magnetic_atom": 0}, {"order": "spins opposed in half of the Ti–Ti pairs at 4.04 Å, none at 4.99 Å and 3/4 at 7.20 Å", "energy_meV_per_magnetic_atom": 0.6}, {"order": "spins opposed in none of the Ti–Ti pairs at 4.04 Å, half at 4.99 Å and all at 7.20 Å", "energy_meV_per_magnetic_atom": 0.9}, {"order": "spins opposed in all of the Ti–Ti pairs at 4.04 Å, none at 4.99 Å and half at 7.20 Å", "energy_meV_per_magnetic_atom": 6.1}]}, "structure": {"cell": {"a": 4.044, "b": 13.831, "c": 9.988}, "sites": [["Ba", "4c", 0, 0.2474, 0.25], ["Cu", "4c", 0, 0.5309, 0.25], ["Ti", "4a", 0, 0, 0], ["Se", "4c", 0, 0.9338, 0.25], ["Se", "8f", 0, 0.3743, 0.5486]], "relaxed_in": "r²SCAN", "starting_structure": "a calculated one from the Alexandria database"}, "ground_state": {"method": "r²SCAN", "program": "dft", "energy_above_hull_meV_per_atom": 49}, "notes_on_the_results": {"notes": ["By their coarse meshes of k-points, the list's energies can be several meV off.", "The magnetic order is undecided, since the lowest states are too close to rank with confidence. One of them has opposed spins and no net moment, and the values are for another.", "No state is clearly lower than this one, of those found from 11 collinear starts. The list's distances and energies, per Ti, are from rougher runs with fewer k-points, on the structure relaxed from parallel spins. With the full k-points, and relaxed only where that promised a gain, the best other state lies 0.1 meV per Ti lower. That is so slight that parallel spins are shown by convention. In the rougher runs, an opposed order at +1.5 meV per Ti has a gap in r²SCAN that is 0.28 eV wider than parallel spins'. The list leaves out further states, from +1.1 up.", "Without a U, the gap in r²SCAN of a compound with moments on an open d shell can be several times too narrow."]}}